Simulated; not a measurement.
{"formula": "GdAl", "space_group": "Pm-3m", "property": "orbital make-up of the electronic states", "method": {"name": "r²SCAN, with Löwdin's projections of the states", "program": "our DFT code", "known_error": "In our tests on 61 crystals, our DFT code and VASP agreed within 0.05 eV on a centre and 1 point on a share nine times in ten, but another choice of orbitals often changes a share by 10 to 60% of itself, and typically moves a centre by 0.1 eV, or by 0.3 for an early metal's d and 0.7 for a metal's p."}, "notes": ["Our DFT code projects the states on free atoms' orbitals, made orthogonal by Löwdin's method, and our own script averages over energy, so counts and shares are approximate.", "A shell's centre is the mean energy of the middle 80% of its filled states, over all its element's atoms, and its marks are the means around their 10% and 90% points. Its count includes its share of the bonds, so a formally empty shell has one too.", "r²SCAN puts Gd's filled 4f states about 3 eV too high, and its empty ones too low.", "Energies are from the Fermi level, and states are counted down to −12 eV, or −17 for Gd 5d and Al 3p. A shell may have gaps between its marks, so its centre is a mean and needn't be a level. Weight in a distant band can pull a mark far out, and the centre too.", "Densities of states are of both spins, and are converged to about 5%, except beside narrow peaks and in dips. Those at the Fermi level are averaged over about 0.1 eV, so beside a steep edge they take in its tail.", "The rest of the states lies in shells that aren't named, such as most elements' outer s, or in no orbital, as between the atoms. Most metals' empty p shells aren't projected on, so their neighbours' counts and shares take in part of that weight.", "The d shell of Gd is wide enough to take in part of the neighbours' states, so its weight in the filled states and at the Fermi level can be too high.", "These states are calculated without spin–orbit coupling, which would split Gd 4f.", "The remaining notes are on the crystal's structure and ground state.", "A real form can lie above another if it is made at high pressure or temperature. DFT can also misrank two forms, as r²SCAN puts rutile above anatase, and hcp Co above bcc.", "r²SCAN can choose the wrong magnetic order in a metal."], "caution": "The crystal's structure or ground state is in some doubt; see the notes after the results.", "structure": {"cell": {"a": 3.634}, "sites": [["Gd", "1a", 0, 0, 0], ["Al", "1b", 0.5, 0.5, 0.5]], "relaxed_in": "r²SCAN", "starting_structure": "a calculated one from the Materials Project"}, "values": {"filled_shells": {"Gd 5d": {"electrons_per_atom": 2.3, "centre_eV": -2.21, "lower_mark_eV": -5.2, "upper_mark_eV": -0.6}, "Gd 4f": {"electrons_per_atom": 7.0, "centre_eV": -5.46, "lower_mark_eV": -5.5, "upper_mark_eV": -5.4}, "Al 3p": {"electrons_per_atom": 2.0, "centre_eV": -2.13, "lower_mark_eV": -4.9, "upper_mark_eV": -0.8}}, "states_at_the_fermi_level_per_eV_per_atom": 0.2, "mean_states_per_eV_per_atom_in_ranges_from_the_fermi_level": {"−1.5 to 0 eV": 0.59, "−0.3 to 0 eV": 0.25, "0 to 0.3 eV": 0.37, "0 to 1.5 eV": 1.08}, "shares_at_the_fermi_level_percent": {"Gd 5d": 46, "Al 3p": 27, "Gd 4f": 7, "the rest": 20}, "states_at_the_fermi_level_per_eV_per_atom_of_its_element": {"Gd 5d": 0.18, "Gd 4f": 0.027, "Al 3p": 0.11}}, "ground_state": {"method": "r²SCAN", "program": "our DFT code", "energy_above_hull_meV_per_atom": 71, "magnetic_order": "antiferromagnetic"}, "notes_on_the_results": {"notes": ["Within 1.5 eV of the Fermi level the density of states, per eV and atom and averaged over about 0.1 eV, is highest (4.15) at the upper end of that range. Within 1.5 eV of the Fermi level it is lowest (0.17) at −0.05 eV.", "The remaining notes are on the crystal's structure and ground state.", "Another structure of this formula, in space group Cmcm, lies 49 meV per atom below the crystal.", "In its magnetic order, a distortion strains the crystal by up to 1.6%, which is averaged out in the structure that is given."]}, "run_times": {"this_property": ["Our DFT code, r²SCAN single point with density of states (4 atoms, 500 k-points, 2,916-point k-mesh for the density of states, spin-polarised): 29 s on 4 vCPUs (AMD EPYC)."]}}